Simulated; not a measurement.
{"material": "amorphous Zn₀.₉Hf₀.₁O₀.₆₇N₀.₂₉ on GaN", "family": "amorphous insulators on GaN and silicon carbide", "design": {"channel": "GaN", "host": "Zn", "guest": "Hf", "share": 0.1, "nitrogen": 0.3}, "what": "one periodic stack of amorphous Zn₀.₉Hf₀.₁O₀.₆₇N₀.₂₉ and GaN(0001), with two interfaces", "formula": "Ga120Hf8Zn68H18N144O57", "method": "Quenched from the melt with the learned potential PET-MAD, and partly relaxed in r²SCAN with the channel's inner planes held. The barriers use this stack's line-up, HSE06 edges for the channel, and dielectric-dependent PBE0 edges for the vibrating glass. The channel is two mirrored halves, whose backs are capped with hydrogen and face each other across a gap.", "check_against_measurements": {"summary": "Barriers for holes were compared with 18 photoemission values from three groups, mostly of simple oxides on GaN. A change of insulator within one group's values was 0.63 eV off, against 1.03 eV for predicting no change, but among the metal oxides alone it was hardly better than predicting no change. Barriers for electrons failed the same check (1.6 eV off, no better than no change), and oxynitrides, the interface's own dipole and the other properties are unchecked.", "properties": {"barrier for holes": {"bar": "missed, with an error in a change of 0.63 eV, where 0.5 was allowed and predicting no change gives 1.03", "least_change_taken_as_resolved": "0.65 eV"}}, "failed": {"barrier for electrons": "an error in a change of 1.63 eV, against a bar of 0.50 and 1.60 for predicting no change"}}, "known_limit": "Against 12 measured cases on GaN and SiC, ten of this method's conduction edges were within about 0.8 eV, as often high as low. MgO's was about 3 eV too low, and that of an oxide of Al and Ti 1.5 eV too high. So a change in the barrier for electrons between insulators was no better than predicting none.", "caveats": ["By our own rule, a cell is partly crystallised if its cations' strongest Bragg peak is over half a perfect crystal's. Glassy ones have 0.15 to 0.4 of it, and some lie between.", "The hybrid's gaps of these glasses can miss those of real films by about 2 eV either way. Silica's is 9.9 eV against a measured 8.9 (Afanas'ev and Stesmans, 2000), and MgO's barriers on GaN are 2.3 eV for holes and 0.1 for electrons, against a measured 1.2 and 2.8 (Supardan and colleagues, 2019)."], "against_photoemission": "This very pair wasn't compared. In the check's ZnO on GaN, the barrier for holes is 0.71 eV below one group's measured value. Nitrogen moves the valence edge, and this design may miss by another amount.", "quench_ps": 15.0, "partly_crystallised": false, "strongest_bragg_peak_of_the_cations": 0.331, "barriers_ev": {"electrons": -0.806, "holes": 0.1}, "r2scan_gap_at_one_k_point_ev": 1.238, "largest_force_left_ev_angstrom": 0.451, "structure_from_learned_potential": {"lattice_angstrom": [[9.567, 5.524, 0.0], [-9.567, 5.524, 0.0], [0.0, 0.0, 49.967]], "sites_fractional": [["Ga", 0.9992, 0.4973, 0.5625], ["Ga", 0.1645, 0.8326, 0.5617], ["Ga", 0.996, 0.9992, 0.5611], ["Ga", 0.1678, 0.3362, 0.5598], ["Ga", 0.331, 0.6658, 0.5619], ["Ga", 0.3276, 0.1645, 0.5612], ["Ga", 0.4983, 0.4999, 0.5616], ["Ga", 0.6639, 0.8335, 0.5615], ["Ga", 0.4953, 0.0003, 0.5614], ["Ga", 0.6634, 0.3309, 0.5606], ["Ga", 0.8315, 0.6655, 0.5615], ["Ga", 0.8335, 0.1689, 0.5631], ["N", 0.1644, 0.6654, 0.5494], ["N", 0.3274, 0.9991, 0.5482], ["N", 0.1625, 0.1655, 0.5484], ["N", 0.3354, 0.5032, 0.5483], ["N", 0.497, 0.8315, 0.5488], ["N", 0.496, 0.3322, 0.5489], ["N", 0.6655, 0.6663, 0.5492], ["N", 0.8302, 0.9996, 0.5489], ["N", 0.6659, 0.1664, 0.5483], ["N", 0.833, 0.4994, 0.5493], ["N", 0.9973, 0.8321, 0.549], ["N", 0.9994, 0.3341, 0.5484], ["Ga", 0.1664, 0.6663, 0.5099], ["Ga", 0.3328, 0.9999, 0.5095], ["Ga", 0.1662, 0.1663, 0.5094], ["Ga", 0.334, 0.5009, 0.5094], ["Ga", 0.4996, 0.8331, 0.5098], ["Ga", 0.4994, 0.3331, 0.5096], ["Ga", 0.6666, 0.6668, 0.5097], ["Ga", 0.8329, 0.0004, 0.5098], ["Ga", 0.6669, 0.1663, 0.5097], ["Ga", 0.8337, 0.4999, 0.5098], ["Ga", 0.9999, 0.8333, 0.5097], ["Ga", 0.9992, 0.3332, 0.5096], ["N", 0.0, 0.5, 0.4967], ["N", 0.1667, 0.8333, 0.4967], ["N", 0.0, 0.0, 0.4967], ["N", 0.1667, 0.3333, 0.4967], ["N", 0.3333, 0.6667, 0.4967], ["N", 0.3333, 0.1667, 0.4967], ["N", 0.5, 0.5, 0.4967], ["N", 0.6667, 0.8333, 0.4967], ["N", 0.5, 0.0, 0.4967], ["N", 0.6667, 0.3333, 0.4967], ["N", 0.8333, 0.6667, 0.4967], ["N", 0.8333, 0.1667, 0.4967], ["Ga", 0.0, 0.5, 0.4576], ["Ga", 0.1667, 0.8333, 0.4576], ["Ga", 0.0, 0.0, 0.4576], ["Ga", 0.1667, 0.3333, 0.4576], ["Ga", 0.3333, 0.6667, 0.4576], ["Ga", 0.3333, 0.1667, 0.4576], ["Ga", 0.5, 0.5, 0.4576], ["Ga", 0.6667, 0.8333, 0.4576], ["Ga", 0.5, 0.0, 0.4576], ["Ga", 0.6667, 0.3333, 0.4576], ["Ga", 0.8333, 0.6667, 0.4576], ["Ga", 0.8333, 0.1667, 0.4576], ["N", 0.1667, 0.6667, 0.4448], ["N", 0.3333, 1.0, 0.4448], ["N", 0.1667, 0.1667, 0.4448], ["N", 0.3333, 0.5, 0.4448], ["N", 0.5, 0.8333, 0.4448], ["N", 0.5, 0.3333, 0.4448], ["N", 0.6667, 0.6667, 0.4448], ["N", 0.8333, 1.0, 0.4448], ["N", 0.6667, 0.1667, 0.4448], ["N", 0.8333, 0.5, 0.4448], ["N", 0.0, 0.8333, 0.4448], ["N", 1.0, 0.3333, 0.4448], ["Ga", 0.1667, 0.6667, 0.4056], ["Ga", 0.3333, 1.0, 0.4056], ["Ga", 0.1667, 0.1667, 0.4056], ["Ga", 0.3333, 0.5, 0.4056], ["Ga", 0.5, 0.8333, 0.4056], ["Ga", 0.5, 0.3333, 0.4056], ["Ga", 0.6667, 0.6667, 0.4056], ["Ga", 0.8333, 1.0, 0.4056], ["Ga", 0.6667, 0.1667, 0.4056], ["Ga", 0.8333, 0.5, 0.4056], ["Ga", 0.0, 0.8333, 0.4056], ["Ga", 1.0, 0.3333, 0.4056], ["N", 0.0, 0.5, 0.3928], ["N", 0.1667, 0.8333, 0.3928], ["N", 0.0, 0.0, 0.3928], ["N", 0.1667, 0.3333, 0.3928], ["N", 0.3333, 0.6667, 0.3928], ["N", 0.3333, 0.1667, 0.3928], ["N", 0.5, 0.5, 0.3928], ["N", 0.6667, 0.8333, 0.3928], ["N", 0.5, 0.0, 0.3928], ["N", 0.6667, 0.3333, 0.3928], ["N", 0.8333, 0.6667, 0.3928], ["N", 0.8333, 0.1667, 0.3928], ["Ga", 0.0, 0.5, 0.3536], ["Ga", 0.1667, 0.8333, 0.3536], ["Ga", 0.0, 0.0, 0.3536], ["Ga", 0.1667, 0.3333, 0.3536], ["Ga", 0.3333, 0.6667, 0.3536], ["Ga", 0.3333, 0.1667, 0.3536], ["Ga", 0.5, 0.5, 0.3536], ["Ga", 0.6667, 0.8333, 0.3536], ["Ga", 0.5, 0.0, 0.3536], ["Ga", 0.6667, 0.3333, 0.3536], ["Ga", 0.8333, 0.6667, 0.3536], ["Ga", 0.8333, 0.1667, 0.3536], ["N", 0.1667, 0.6667, 0.3408], ["N", 0.3333, 1.0, 0.3408], ["N", 0.1667, 0.1667, 0.3408], ["N", 0.3333, 0.5, 0.3408], ["N", 0.5, 0.8333, 0.3408], ["N", 0.5, 0.3333, 0.3408], ["N", 0.6667, 0.6667, 0.3408], ["N", 0.8333, 1.0, 0.3408], ["N", 0.6667, 0.1667, 0.3408], ["N", 0.8333, 0.5, 0.3408], ["N", 0.0, 0.8333, 0.3408], ["N", 1.0, 0.3333, 0.3408], ["H", 0.3333, 1.0, 0.3204], ["H", 0.1667, 0.1667, 0.3204], ["H", 0.3333, 0.5, 0.3204], ["H", 0.5, 0.8333, 0.3204], ["H", 0.6667, 0.6667, 0.3204], ["H", 0.6667, 0.1667, 0.3204], ["H", 0.8333, 0.5, 0.3204], ["H", 0.0, 0.8333, 0.3204], ["H", 1.0, 0.3333, 0.3204], ["Ga", 0.9953, 0.4981, 0.0002], ["Ga", 0.1627, 0.8291, 0.0002], ["Ga", 0.0015, 0.0013, 0.9982], ["Ga", 0.1613, 0.3333, 0.0015], ["Ga", 0.3316, 0.6656, 0.001], ["Ga", 0.3313, 0.167, 0.0015], ["Ga", 0.4953, 0.501, 0.0], ["Ga", 0.6671, 0.8351, 0.0016], ["Ga", 0.4984, 0.0038, 0.001], ["Ga", 0.6624, 0.3367, 0.9969], ["Ga", 0.8295, 0.6659, 0.0012], ["Ga", 0.8254, 0.1668, 0.9988], ["N", 0.1644, 0.6648, 0.013], ["N", 0.3283, 0.9974, 0.013], ["N", 0.1639, 0.1669, 0.013], ["N", 0.33, 0.4993, 0.0133], ["N", 0.4987, 0.835, 0.0128], ["N", 0.4983, 0.3359, 0.0125], ["N", 0.6629, 0.6661, 0.0131], ["N", 0.8343, 0.0023, 0.0125], ["N", 0.6623, 0.1716, 0.0126], ["N", 0.8285, 0.499, 0.0128], ["N", 0.9979, 0.8334, 0.0124], ["N", 0.994, 0.3314, 0.0132], ["Ga", 0.1661, 0.6662, 0.0521], ["Ga", 0.3327, 0.9994, 0.0521], ["Ga", 0.1659, 0.1662, 0.052], ["Ga", 0.3331, 0.4998, 0.0523], ["Ga", 0.5, 0.8338, 0.0521], ["Ga", 0.501, 0.334, 0.0516], ["Ga", 0.6662, 0.6664, 0.0522], ["Ga", 0.8345, 0.0012, 0.0516], ["Ga", 0.6669, 0.1683, 0.0516], ["Ga", 0.8323, 0.499, 0.0517], ["Ga", 1.0, 0.8339, 0.0517], ["Ga", 0.9988, 0.3328, 0.052], ["N", 0.0, 0.5, 0.0648], ["N", 0.1667, 0.8333, 0.0648], ["N", 0.0, 0.0, 0.0648], ["N", 0.1667, 0.3333, 0.0648], ["N", 0.3333, 0.6667, 0.0648], ["N", 0.3333, 0.1667, 0.0648], ["N", 0.5, 0.5, 0.0648], ["N", 0.6667, 0.8333, 0.0648], ["N", 0.5, 0.0, 0.0648], ["N", 0.6667, 0.3333, 0.0648], ["N", 0.8333, 0.6667, 0.0648], ["N", 0.8333, 0.1667, 0.0648], ["Ga", 0.0, 0.5, 0.104], ["Ga", 0.1667, 0.8333, 0.104], ["Ga", 0.0, 0.0, 0.104], ["Ga", 0.1667, 0.3333, 0.104], ["Ga", 0.3333, 0.6667, 0.104], ["Ga", 0.3333, 0.1667, 0.104], ["Ga", 0.5, 0.5, 0.104], ["Ga", 0.6667, 0.8333, 0.104], ["Ga", 0.5, 0.0, 0.104], ["Ga", 0.6667, 0.3333, 0.104], ["Ga", 0.8333, 0.6667, 0.104], ["Ga", 0.8333, 0.1667, 0.104], ["N", 0.1667, 0.6667, 0.1168], ["N", 0.3333, 1.0, 0.1168], ["N", 0.1667, 0.1667, 0.1168], ["N", 0.3333, 0.5, 0.1168], ["N", 0.5, 0.8333, 0.1168], ["N", 0.5, 0.3333, 0.1168], ["N", 0.6667, 0.6667, 0.1168], ["N", 0.8333, 1.0, 0.1168], ["N", 0.6667, 0.1667, 0.1168], ["N", 0.8333, 0.5, 0.1168], ["N", 0.0, 0.8333, 0.1168], ["N", 1.0, 0.3333, 0.1168], ["Ga", 0.1667, 0.6667, 0.1559], ["Ga", 0.3333, 1.0, 0.1559], ["Ga", 0.1667, 0.1667, 0.1559], ["Ga", 0.3333, 0.5, 0.1559], ["Ga", 0.5, 0.8333, 0.1559], ["Ga", 0.5, 0.3333, 0.1559], ["Ga", 0.6667, 0.6667, 0.1559], ["Ga", 0.8333, 1.0, 0.1559], ["Ga", 0.6667, 0.1667, 0.1559], ["Ga", 0.8333, 0.5, 0.1559], ["Ga", 0.0, 0.8333, 0.1559], ["Ga", 1.0, 0.3333, 0.1559], ["N", 0.0, 0.5, 0.1687], ["N", 0.1667, 0.8333, 0.1687], ["N", 0.0, 0.0, 0.1687], ["N", 0.1667, 0.3333, 0.1687], ["N", 0.3333, 0.6667, 0.1687], ["N", 0.3333, 0.1667, 0.1687], ["N", 0.5, 0.5, 0.1687], ["N", 0.6667, 0.8333, 0.1687], ["N", 0.5, 0.0, 0.1687], ["N", 0.6667, 0.3333, 0.1687], ["N", 0.8333, 0.6667, 0.1687], ["N", 0.8333, 0.1667, 0.1687], ["Ga", 0.0, 0.5, 0.2079], ["Ga", 0.1667, 0.8333, 0.2079], ["Ga", 0.0, 0.0, 0.2079], ["Ga", 0.1667, 0.3333, 0.2079], ["Ga", 0.3333, 0.6667, 0.2079], ["Ga", 0.3333, 0.1667, 0.2079], ["Ga", 0.5, 0.5, 0.2079], ["Ga", 0.6667, 0.8333, 0.2079], ["Ga", 0.5, 0.0, 0.2079], ["Ga", 0.6667, 0.3333, 0.2079], ["Ga", 0.8333, 0.6667, 0.2079], ["Ga", 0.8333, 0.1667, 0.2079], ["N", 0.1667, 0.6667, 0.2207], ["N", 0.3333, 1.0, 0.2207], ["N", 0.1667, 0.1667, 0.2207], ["N", 0.3333, 0.5, 0.2207], ["N", 0.5, 0.8333, 0.2207], ["N", 0.5, 0.3333, 0.2207], ["N", 0.6667, 0.6667, 0.2207], ["N", 0.8333, 1.0, 0.2207], ["N", 0.6667, 0.1667, 0.2207], ["N", 0.8333, 0.5, 0.2207], ["N", 0.0, 0.8333, 0.2207], ["N", 1.0, 0.3333, 0.2207], ["H", 0.3333, 1.0, 0.2411], ["H", 0.1667, 0.1667, 0.2411], ["H", 0.3333, 0.5, 0.2411], ["H", 0.5, 0.8333, 0.2411], ["H", 0.6667, 0.6667, 0.2411], ["H", 0.6667, 0.1667, 0.2411], ["H", 0.8333, 0.5, 0.2411], ["H", 0.0, 0.8333, 0.2411], ["H", 1.0, 0.3333, 0.2411], ["O", 0.2844, 0.2316, 0.6971], ["O", 0.4925, 0.0036, 0.9633], ["N", 0.0917, 0.2408, 0.6449], ["O", 0.9359, 0.3164, 0.7584], ["Hf", 0.7888, 0.1123, 0.7792], ["Zn", 0.3128, 0.8501, 0.8419], ["Zn", 0.5706, 0.9086, 0.7279], ["N", 0.9475, 0.5549, 0.8098], ["Hf", 0.8458, 0.5107, 0.9417], ["Zn", 0.2277, 0.8413, 0.6718], ["Zn", 0.8258, 0.0052, 0.6144], ["Zn", 0.1028, 0.7517, 0.7878], ["O", 0.9441, 0.2088, 0.9043], ["O", 0.3313, 0.1635, 0.9644], ["N", 0.893, 0.0053, 0.7702], ["Zn", 0.1527, 0.1673, 0.6152], ["N", 0.0096, 0.0044, 0.9591], ["O", 0.3756, 0.5118, 0.6557], ["Zn", 0.3126, 0.4844, 0.9426], ["O", 0.9268, 0.2081, 0.8112], ["N", 0.2008, 0.8899, 0.7077], ["O", 0.3163, 0.1658, 0.5989], ["Zn", 0.6019, 0.231, 0.7607], ["Zn", 0.9958, 0.8366, 0.9459], ["Zn", 0.7261, 0.5332, 0.7239], ["Zn", 0.8032, 0.3216, 0.6628], ["O", 0.6407, 0.7402, 0.7597], ["Zn", 0.3662, 0.9924, 0.7281], ["O", 0.1566, 0.3364, 0.9639], ["O", 0.0178, 0.4287, 0.8559], ["Zn", 0.1594, 0.663, 0.6176], ["O", 0.3022, 0.9862, 0.9112], ["O", 0.9464, 0.7084, 0.9155], ["Zn", 0.8443, 0.0134, 0.9527], ["O", 0.6335, 0.1546, 0.6494], ["Zn", 0.0578, 0.6172, 0.8429], ["Zn", 0.7307, 0.2161, 0.7154], ["Zn", 0.3447, 0.3945, 0.7154], ["O", 0.501, 0.5013, 0.5996], ["N", 0.4191, 0.58, 0.8032], ["Zn", 0.0127, 0.3138, 0.6167], ["N", 0.838, 0.1745, 0.6008], ["Zn", 0.0165, 0.4063, 0.895], ["N", 0.7617, 0.9518, 0.8663], ["Zn", 0.5307, 0.402, 0.8544], ["O", 0.4769, 0.8456, 0.6512], ["O", 0.8667, 0.6918, 0.7031], ["N", 0.6205, 0.8263, 0.6983], ["Zn", 0.4908, 0.3255, 0.6138], ["N", 0.4855, 0.0008, 0.5984], ["Zn", 0.319, 0.1803, 0.7706], ["N", 0.3327, 0.3205, 0.9197], ["Zn", 0.3297, 0.9989, 0.6151], ["O", 0.8338, 0.2038, 0.686], ["O", 0.6285, 0.162, 0.9042], ["Hf", 0.8241, 0.8329, 0.6776], ["Zn", 0.1668, 0.6472, 0.9477], ["N", 0.718, 0.4996, 0.8616], ["Zn", 0.8078, 0.5933, 0.828], ["Zn", 0.7626, 0.1212, 0.8861], ["O", 0.8017, 0.4791, 0.6526], ["O", 0.4645, 0.3118, 0.6521], ["N", 0.992, 0.4975, 0.9622], ["O", 0.6686, 0.835, 0.9637], ["O", 0.1231, 0.6666, 0.6549], ["N", 0.4158, 0.0952, 0.762], ["Zn", 0.1022, 0.3795, 0.7438], ["Zn", 0.1117, 0.8467, 0.8902], ["O", 0.9574, 0.8241, 0.6526], ["O", 0.1603, 0.8182, 0.962], ["Zn", 0.9804, 0.32, 0.9497], ["O", 0.7268, 0.2108, 0.852], ["O", 0.7448, 0.2909, 0.791], ["O", 0.6589, 0.8274, 0.5996], ["Zn", 0.6578, 0.6695, 0.9472], ["Zn", 0.2698, 0.3039, 0.662], ["O", 0.5173, 0.8607, 0.9138], ["N", 0.4063, 0.6095, 0.8742], ["N", 0.9689, 0.0113, 0.6999], ["Zn", 0.1858, 0.1213, 0.8508], ["O", 0.8216, 0.6645, 0.9632], ["Zn", 0.3465, 0.4193, 0.8868], ["Zn", 0.9326, 0.0203, 0.7345], ["Zn", 0.1728, 0.1807, 0.948], ["Zn", 0.2545, 0.6642, 0.7392], ["Zn", 0.5026, 0.8406, 0.9516], ["O", 0.686, 0.0863, 0.7448], ["O", 0.9996, 0.4956, 0.6005], ["Zn", 0.3969, 0.603, 0.8379], ["O", 0.5514, 0.5057, 0.7089], ["O", 0.2929, 0.0094, 0.652], ["Hf", 0.8764, 0.3358, 0.8271], ["N", 0.173, 0.7443, 0.8686], ["O", 0.6724, 0.6974, 0.9082], ["O", 0.022, 0.8354, 0.7652], ["Zn", 0.485, 0.3384, 0.9449], ["Zn", 0.4591, 0.9881, 0.8951], ["Zn", 0.6657, 0.6673, 0.6156], ["O", 0.0523, 0.0271, 0.824], ["O", 0.4028, 0.8392, 0.7481], ["Zn", 0.6598, 0.1565, 0.6101], ["Zn", 0.8728, 0.9286, 0.839], ["O", 0.6591, 0.3361, 0.5982], ["Zn", 0.9974, 0.8343, 0.6152], ["Zn", 0.4368, 0.9533, 0.7834], ["O", 0.3245, 0.6614, 0.6002], ["O", 0.5358, 0.0689, 0.699], ["Zn", 0.9749, 0.1476, 0.674], ["N", 0.8103, 0.1592, 0.9608], ["Zn", 0.7101, 0.3342, 0.8813], ["Zn", 0.4896, 0.8421, 0.6122], ["Zn", 0.3226, 0.9948, 0.9496], ["Zn", 0.562, 0.4884, 0.6682], ["Zn", 0.3268, 0.3617, 0.8153], ["Zn", 0.8293, 0.4927, 0.6138], ["N", 0.286, 0.5054, 0.7348], ["N", 0.6109, 0.9627, 0.7995], ["N", 0.3411, 0.3118, 0.8512], ["O", 0.155, 0.8263, 0.5994], ["Zn", 0.1572, 0.0336, 0.6984], ["O", 0.4904, 0.5116, 0.9624], ["Zn", 0.4641, 0.1486, 0.6672], ["Hf", 0.6338, 0.9975, 0.6711], ["O", 0.7891, 0.9705, 0.6537], ["Hf", 0.5875, 0.7882, 0.8866], ["O", 0.7382, 0.3698, 0.7354], ["O", 0.8291, 0.6629, 0.5996], ["Zn", 0.9628, 0.0621, 0.8891], ["O", 0.2748, 0.8417, 0.8057], ["Hf", 0.8268, 0.7842, 0.7764], ["N", 0.0978, 0.0127, 0.8831], ["Zn", 0.2606, 0.6524, 0.8857], ["O", 0.7828, 0.5854, 0.7633], ["Zn", 0.5431, 0.7685, 0.7919], ["O", 0.4833, 0.9104, 0.8613], ["O", 0.6634, 0.6746, 0.6546], ["N", 0.6588, 0.3501, 0.9578], ["O", 0.1853, 0.3497, 0.5964], ["Hf", 0.8825, 0.4724, 0.7686], ["O", 0.1863, 0.5337, 0.9172], ["Zn", 0.4864, 0.6937, 0.669], ["Zn", 0.7912, 0.635, 0.8906], ["Zn", 0.0405, 0.7736, 0.7289], ["O", 0.3392, 0.6668, 0.9633], ["N", 0.2393, 0.2814, 0.7815], ["Zn", 0.5784, 0.6788, 0.7242], ["Zn", 0.058, 0.1293, 0.7927], ["O", 0.0693, 0.619, 0.7522], ["Zn", 0.3347, 0.4865, 0.7713], ["Zn", 0.2617, 0.1396, 0.9033], ["Zn", 0.3345, 0.5024, 0.6174], ["O", 0.8594, 0.4303, 0.9071], ["Zn", 0.6426, 0.0024, 0.8374], ["Zn", 0.9494, 0.651, 0.6669], ["O", 0.9916, 0.9944, 0.599], ["Zn", 0.6609, 0.1792, 0.9444], ["O", 0.7997, 0.7543, 0.8157]]}, "structure_after_r2scan": {"lattice_angstrom": [[9.567, 5.524, 0.0], [-9.567, 5.524, 0.0], [0.0, 0.0, 49.967]], "sites_fractional": [["Ga", 0.9982, 0.4971, 0.5626], ["Ga", 0.164, 0.8325, 0.5616], ["Ga", 0.9956, 0.9991, 0.5614], ["Ga", 0.1672, 0.3365, 0.5598], ["Ga", 0.331, 0.667, 0.5616], ["Ga", 0.3272, 0.1642, 0.561], ["Ga", 0.498, 0.5017, 0.5609], ["Ga", 0.6634, 0.8339, 0.5619], ["Ga", 0.4961, 0.001, 0.5625], ["Ga", 0.6647, 0.3319, 0.561], ["Ga", 0.8315, 0.6655, 0.5617], ["Ga", 0.8327, 0.1692, 0.5641], ["N", 0.1635, 0.6652, 0.5493], ["N", 0.3285, 0.9991, 0.5484], ["N", 0.1622, 0.1655, 0.5484], ["N", 0.3343, 0.5037, 0.548], ["N", 0.4974, 0.8332, 0.5489], ["N", 0.4967, 0.3327, 0.5491], ["N", 0.6664, 0.6679, 0.549], ["N", 0.83, 0.0005, 0.5493], ["N", 0.6658, 0.1668, 0.5488], ["N", 0.8327, 0.4998, 0.5492], ["N", 0.9971, 0.8325, 0.549], ["N", 0.998, 0.3334, 0.5487], ["Ga", 0.1662, 0.6662, 0.5099], ["Ga", 0.3331, 0.9998, 0.5097], ["Ga", 0.166, 0.1662, 0.5094], ["Ga", 0.3337, 0.501, 0.5093], ["Ga", 0.4998, 0.8335, 0.5099], ["Ga", 0.4997, 0.3331, 0.5097], ["Ga", 0.667, 0.6674, 0.5098], ["Ga", 0.8328, 0.0007, 0.5101], ["Ga", 0.6669, 0.1663, 0.5101], ["Ga", 0.8337, 0.5, 0.5099], ["Ga", 0.9998, 0.8334, 0.5098], ["Ga", 0.9988, 0.333, 0.5098], ["N", 0.0, 0.5, 0.4967], ["N", 0.1667, 0.8333, 0.4967], ["N", 0.0, 0.0, 0.4967], ["N", 0.1667, 0.3333, 0.4967], ["N", 0.3333, 0.6667, 0.4967], ["N", 0.3333, 0.1667, 0.4967], ["N", 0.5, 0.5, 0.4967], ["N", 0.6667, 0.8333, 0.4967], ["N", 0.5, 0.0, 0.4967], ["N", 0.6667, 0.3333, 0.4967], ["N", 0.8333, 0.6667, 0.4967], ["N", 0.8333, 0.1667, 0.4967], ["Ga", 0.0, 0.5, 0.4576], ["Ga", 0.1667, 0.8333, 0.4576], ["Ga", 0.0, 0.0, 0.4576], ["Ga", 0.1667, 0.3333, 0.4576], ["Ga", 0.3333, 0.6667, 0.4576], ["Ga", 0.3333, 0.1667, 0.4576], ["Ga", 0.5, 0.5, 0.4576], ["Ga", 0.6667, 0.8333, 0.4576], ["Ga", 0.5, 0.0, 0.4576], ["Ga", 0.6667, 0.3333, 0.4576], ["Ga", 0.8333, 0.6667, 0.4576], ["Ga", 0.8333, 0.1667, 0.4576], ["N", 0.1667, 0.6667, 0.4448], ["N", 0.3333, 1.0, 0.4448], ["N", 0.1667, 0.1667, 0.4448], ["N", 0.3333, 0.5, 0.4448], ["N", 0.5, 0.8333, 0.4448], ["N", 0.5, 0.3333, 0.4448], ["N", 0.6667, 0.6667, 0.4448], ["N", 0.8333, 1.0, 0.4448], ["N", 0.6667, 0.1667, 0.4448], ["N", 0.8333, 0.5, 0.4448], ["N", 0.0, 0.8333, 0.4448], ["N", 1.0, 0.3333, 0.4448], ["Ga", 0.1667, 0.6667, 0.4056], ["Ga", 0.3333, 1.0, 0.4056], ["Ga", 0.1667, 0.1667, 0.4056], ["Ga", 0.3333, 0.5, 0.4056], ["Ga", 0.5, 0.8333, 0.4056], ["Ga", 0.5, 0.3333, 0.4056], ["Ga", 0.6667, 0.6667, 0.4056], ["Ga", 0.8333, 1.0, 0.4056], ["Ga", 0.6667, 0.1667, 0.4056], ["Ga", 0.8333, 0.5, 0.4056], ["Ga", 0.0, 0.8333, 0.4056], ["Ga", 1.0, 0.3333, 0.4056], ["N", 0.0, 0.5, 0.3928], ["N", 0.1667, 0.8333, 0.3928], ["N", 0.0, 0.0, 0.3928], ["N", 0.1667, 0.3333, 0.3928], ["N", 0.3333, 0.6667, 0.3928], ["N", 0.3333, 0.1667, 0.3928], ["N", 0.5, 0.5, 0.3928], ["N", 0.6667, 0.8333, 0.3928], ["N", 0.5, 0.0, 0.3928], ["N", 0.6667, 0.3333, 0.3928], ["N", 0.8333, 0.6667, 0.3928], ["N", 0.8333, 0.1667, 0.3928], ["Ga", 0.0, 0.5, 0.3536], ["Ga", 0.1667, 0.8333, 0.3536], ["Ga", 0.0, 0.0, 0.3536], ["Ga", 0.1667, 0.3333, 0.3536], ["Ga", 0.3333, 0.6667, 0.3536], ["Ga", 0.3333, 0.1667, 0.3536], ["Ga", 0.5, 0.5, 0.3536], ["Ga", 0.6667, 0.8333, 0.3536], ["Ga", 0.5, 0.0, 0.3536], ["Ga", 0.6667, 0.3333, 0.3536], ["Ga", 0.8333, 0.6667, 0.3536], ["Ga", 0.8333, 0.1667, 0.3536], ["N", 0.1667, 0.6667, 0.3408], ["N", 0.3333, 1.0, 0.3408], ["N", 0.1667, 0.1667, 0.3408], ["N", 0.3333, 0.5, 0.3408], ["N", 0.5, 0.8333, 0.3408], ["N", 0.5, 0.3333, 0.3408], ["N", 0.6667, 0.6667, 0.3408], ["N", 0.8333, 1.0, 0.3408], ["N", 0.6667, 0.1667, 0.3408], ["N", 0.8333, 0.5, 0.3408], ["N", 0.0, 0.8333, 0.3408], ["N", 1.0, 0.3333, 0.3408], ["H", 0.3333, 1.0, 0.3204], ["H", 0.1667, 0.1667, 0.3204], ["H", 0.3333, 0.5, 0.3204], ["H", 0.5, 0.8333, 0.3204], ["H", 0.6667, 0.6667, 0.3204], ["H", 0.6667, 0.1667, 0.3204], ["H", 0.8333, 0.5, 0.3204], ["H", 0.0, 0.8333, 0.3204], ["H", 1.0, 0.3333, 0.3204], ["Ga", 0.9979, 0.498, 0.0003], ["Ga", 0.1648, 0.8281, 0.9998], ["Ga", 0.0035, 0.9994, 0.9976], ["Ga", 0.1641, 0.3319, 0.0013], ["Ga", 0.334, 0.6649, 0.0009], ["Ga", 0.3335, 0.1656, 0.0011], ["Ga", 0.4971, 0.4997, 0.9995], ["Ga", 0.6699, 0.8341, 0.0011], ["Ga", 0.5007, 0.0025, 0.0006], ["Ga", 0.6644, 0.3354, 0.9963], ["Ga", 0.8316, 0.6642, 0.0007], ["Ga", 0.8275, 0.165, 0.9987], ["N", 0.1669, 0.6646, 0.013], ["N", 0.3306, 0.9962, 0.0128], ["N", 0.166, 0.1652, 0.0128], ["N", 0.3322, 0.4984, 0.0132], ["N", 0.5015, 0.8343, 0.0127], ["N", 0.5005, 0.335, 0.0122], ["N", 0.665, 0.6647, 0.0128], ["N", 0.8368, 0.0011, 0.0124], ["N", 0.6644, 0.1706, 0.0124], ["N", 0.8303, 0.4976, 0.0126], ["N", 0.9998, 0.8319, 0.0122], ["N", 0.9967, 0.3307, 0.013], ["Ga", 0.1664, 0.6664, 0.052], ["Ga", 0.3329, 0.9992, 0.052], ["Ga", 0.166, 0.166, 0.0519], ["Ga", 0.3334, 0.4996, 0.0522], ["Ga", 0.5004, 0.8338, 0.052], ["Ga", 0.5012, 0.334, 0.0514], ["Ga", 0.6664, 0.6662, 0.052], ["Ga", 0.8348, 0.0011, 0.0515], ["Ga", 0.667, 0.1683, 0.0514], ["Ga", 0.8322, 0.4988, 0.0516], ["Ga", 0.0001, 0.8337, 0.0515], ["Ga", 0.9991, 0.3327, 0.0519], ["N", 0.0, 0.5, 0.0648], ["N", 0.1667, 0.8333, 0.0648], ["N", 0.0, 0.0, 0.0648], ["N", 0.1667, 0.3333, 0.0648], ["N", 0.3333, 0.6667, 0.0648], ["N", 0.3333, 0.1667, 0.0648], ["N", 0.5, 0.5, 0.0648], ["N", 0.6667, 0.8333, 0.0648], ["N", 0.5, 0.0, 0.0648], ["N", 0.6667, 0.3333, 0.0648], ["N", 0.8333, 0.6667, 0.0648], ["N", 0.8333, 0.1667, 0.0648], ["Ga", 0.0, 0.5, 0.104], ["Ga", 0.1667, 0.8333, 0.104], ["Ga", 0.0, 0.0, 0.104], ["Ga", 0.1667, 0.3333, 0.104], ["Ga", 0.3333, 0.6667, 0.104], ["Ga", 0.3333, 0.1667, 0.104], ["Ga", 0.5, 0.5, 0.104], ["Ga", 0.6667, 0.8333, 0.104], ["Ga", 0.5, 0.0, 0.104], ["Ga", 0.6667, 0.3333, 0.104], ["Ga", 0.8333, 0.6667, 0.104], ["Ga", 0.8333, 0.1667, 0.104], ["N", 0.1667, 0.6667, 0.1168], ["N", 0.3333, 1.0, 0.1168], ["N", 0.1667, 0.1667, 0.1168], ["N", 0.3333, 0.5, 0.1168], ["N", 0.5, 0.8333, 0.1168], ["N", 0.5, 0.3333, 0.1168], ["N", 0.6667, 0.6667, 0.1168], ["N", 0.8333, 1.0, 0.1168], ["N", 0.6667, 0.1667, 0.1168], ["N", 0.8333, 0.5, 0.1168], ["N", 0.0, 0.8333, 0.1168], ["N", 1.0, 0.3333, 0.1168], ["Ga", 0.1667, 0.6667, 0.1559], ["Ga", 0.3333, 1.0, 0.1559], ["Ga", 0.1667, 0.1667, 0.1559], ["Ga", 0.3333, 0.5, 0.1559], ["Ga", 0.5, 0.8333, 0.1559], ["Ga", 0.5, 0.3333, 0.1559], ["Ga", 0.6667, 0.6667, 0.1559], ["Ga", 0.8333, 1.0, 0.1559], ["Ga", 0.6667, 0.1667, 0.1559], ["Ga", 0.8333, 0.5, 0.1559], ["Ga", 0.0, 0.8333, 0.1559], ["Ga", 1.0, 0.3333, 0.1559], ["N", 0.0, 0.5, 0.1687], ["N", 0.1667, 0.8333, 0.1687], ["N", 0.0, 0.0, 0.1687], ["N", 0.1667, 0.3333, 0.1687], ["N", 0.3333, 0.6667, 0.1687], ["N", 0.3333, 0.1667, 0.1687], ["N", 0.5, 0.5, 0.1687], ["N", 0.6667, 0.8333, 0.1687], ["N", 0.5, 0.0, 0.1687], ["N", 0.6667, 0.3333, 0.1687], ["N", 0.8333, 0.6667, 0.1687], ["N", 0.8333, 0.1667, 0.1687], ["Ga", 0.0, 0.5, 0.2079], ["Ga", 0.1667, 0.8333, 0.2079], ["Ga", 0.0, 0.0, 0.2079], ["Ga", 0.1667, 0.3333, 0.2079], ["Ga", 0.3333, 0.6667, 0.2079], ["Ga", 0.3333, 0.1667, 0.2079], ["Ga", 0.5, 0.5, 0.2079], ["Ga", 0.6667, 0.8333, 0.2079], ["Ga", 0.5, 0.0, 0.2079], ["Ga", 0.6667, 0.3333, 0.2079], ["Ga", 0.8333, 0.6667, 0.2079], ["Ga", 0.8333, 0.1667, 0.2079], ["N", 0.1667, 0.6667, 0.2207], ["N", 0.3333, 1.0, 0.2207], ["N", 0.1667, 0.1667, 0.2207], ["N", 0.3333, 0.5, 0.2207], ["N", 0.5, 0.8333, 0.2207], ["N", 0.5, 0.3333, 0.2207], ["N", 0.6667, 0.6667, 0.2207], ["N", 0.8333, 1.0, 0.2207], ["N", 0.6667, 0.1667, 0.2207], ["N", 0.8333, 0.5, 0.2207], ["N", 0.0, 0.8333, 0.2207], ["N", 1.0, 0.3333, 0.2207], ["H", 0.3333, 1.0, 0.2411], ["H", 0.1667, 0.1667, 0.2411], ["H", 0.3333, 0.5, 0.2411], ["H", 0.5, 0.8333, 0.2411], ["H", 0.6667, 0.6667, 0.2411], ["H", 0.6667, 0.1667, 0.2411], ["H", 0.8333, 0.5, 0.2411], ["H", 0.0, 0.8333, 0.2411], ["H", 1.0, 0.3333, 0.2411], ["O", 0.3171, 0.208, 0.6918], ["O", 0.4975, 0.0009, 0.9631], ["N", 0.1012, 0.2407, 0.6453], ["O", 0.9687, 0.2987, 0.7535], ["Hf", 0.7976, 0.0895, 0.7798], ["Zn", 0.3264, 0.838, 0.8414], ["Zn", 0.5724, 0.897, 0.7276], ["N", 0.9651, 0.535, 0.8102], ["Hf", 0.8524, 0.5069, 0.9405], ["Zn", 0.2752, 0.8288, 0.6699], ["Zn", 0.8244, 0.0026, 0.6155], ["Zn", 0.1144, 0.7287, 0.7879], ["O", 0.949, 0.188, 0.904], ["O", 0.3361, 0.1602, 0.9642], ["N", 0.8913, 0.97, 0.7692], ["Zn", 0.1544, 0.1665, 0.6151], ["N", 0.0133, 0.0, 0.9585], ["O", 0.3579, 0.5214, 0.6546], ["Zn", 0.3171, 0.4792, 0.9421], ["O", 0.9513, 0.1886, 0.81], ["N", 0.2052, 0.8622, 0.7044], ["O", 0.3167, 0.1642, 0.5986], ["Zn", 0.6138, 0.2016, 0.7496], ["Zn", 0.9981, 0.831, 0.945], ["Zn", 0.747, 0.5202, 0.7244], ["Zn", 0.7937, 0.3165, 0.6658], ["O", 0.635, 0.6848, 0.7603], ["Zn", 0.3598, 0.979, 0.7257], ["O", 0.1616, 0.3318, 0.9638], ["O", 0.0422, 0.413, 0.8562], ["Zn", 0.158, 0.66, 0.6168], ["O", 0.3104, 0.9758, 0.9108], ["O", 0.9486, 0.6983, 0.9148], ["Zn", 0.8515, 0.0147, 0.9513], ["O", 0.618, 0.1542, 0.6533], ["Zn", 0.0745, 0.6004, 0.8431], ["Zn", 0.8459, 0.2316, 0.7217], ["Zn", 0.3688, 0.3663, 0.7123], ["O", 0.4992, 0.5055, 0.5985], ["N", 0.4241, 0.562, 0.8029], ["Zn", 0.0132, 0.3088, 0.6181], ["N", 0.8353, 0.1732, 0.6021], ["Zn", 0.0259, 0.3873, 0.8953], ["N", 0.7712, 0.9358, 0.8655], ["Zn", 0.5345, 0.3859, 0.8525], ["O", 0.4659, 0.8415, 0.6536], ["O", 0.8765, 0.6852, 0.7032], ["N", 0.6311, 0.8117, 0.6986], ["Zn", 0.4911, 0.3309, 0.6113], ["N", 0.4869, 0.0018, 0.5997], ["Zn", 0.3268, 0.1575, 0.769], ["N", 0.3358, 0.3093, 0.9189], ["Zn", 0.3262, 0.9968, 0.6155], ["O", 0.837, 0.1954, 0.6851], ["O", 0.6366, 0.1526, 0.9033], ["Hf", 0.824, 0.8276, 0.678], ["Zn", 0.1728, 0.6444, 0.9475], ["N", 0.7209, 0.484, 0.8617], ["Zn", 0.8238, 0.5693, 0.8283], ["Zn", 0.7707, 0.1105, 0.8855], ["O", 0.804, 0.4819, 0.6553], ["O", 0.4764, 0.3359, 0.6491], ["N", 0.9972, 0.4977, 0.9623], ["O", 0.6746, 0.833, 0.9634], ["O", 0.1277, 0.6606, 0.6539], ["N", 0.4299, 0.0791, 0.7593], ["Zn", 0.151, 0.3271, 0.752], ["Zn", 0.1205, 0.8333, 0.889], ["O", 0.9604, 0.8217, 0.6527], ["O", 0.1639, 0.8156, 0.9618], ["Zn", 0.987, 0.3209, 0.9506], ["O", 0.7473, 0.2013, 0.8512], ["O", 0.7795, 0.2719, 0.7903], ["O", 0.6571, 0.8272, 0.5998], ["Zn", 0.6635, 0.6665, 0.947], ["Zn", 0.2884, 0.3229, 0.6605], ["O", 0.5202, 0.8473, 0.9137], ["N", 0.416, 0.5951, 0.8741], ["N", 0.9858, 0.0061, 0.6987], ["Zn", 0.1945, 0.1039, 0.8497], ["O", 0.8264, 0.6597, 0.9629], ["Zn", 0.3507, 0.4014, 0.885], ["Zn", 0.9454, 0.9969, 0.7339], ["Zn", 0.1768, 0.176, 0.947], ["Zn", 0.269, 0.6271, 0.7418], ["Zn", 0.5077, 0.8376, 0.9515], ["O", 0.7066, 0.0774, 0.7445], ["O", 0.9962, 0.4936, 0.6005], ["Zn", 0.4103, 0.5888, 0.8377], ["O", 0.5758, 0.4869, 0.7071], ["O", 0.2836, 0.9981, 0.6529], ["Hf", 0.9028, 0.3177, 0.8266], ["N", 0.187, 0.732, 0.8685], ["O", 0.6814, 0.6937, 0.9082], ["O", 0.0277, 0.8091, 0.765], ["Zn", 0.4887, 0.3329, 0.944], ["Zn", 0.4666, 0.9778, 0.8947], ["Zn", 0.6646, 0.6662, 0.6154], ["O", 0.0605, 0.9934, 0.8238], ["O", 0.4282, 0.7959, 0.7538], ["Zn", 0.6585, 0.1579, 0.6129], ["Zn", 0.8797, 0.9005, 0.8388], ["O", 0.6623, 0.3374, 0.5987], ["Zn", 0.9976, 0.8335, 0.6156], ["Zn", 0.448, 0.9417, 0.7824], ["O", 0.3252, 0.665, 0.5995], ["O", 0.5264, 0.0167, 0.7031], ["Zn", 0.9813, 0.1387, 0.6732], ["N", 0.8155, 0.1584, 0.9607], ["Zn", 0.7218, 0.3249, 0.8806], ["Zn", 0.4884, 0.8412, 0.6139], ["Zn", 0.3271, 0.9913, 0.9491], ["Zn", 0.627, 0.4877, 0.6679], ["Zn", 0.3207, 0.3502, 0.8122], ["Zn", 0.831, 0.4939, 0.6153], ["N", 0.32, 0.4818, 0.7336], ["N", 0.6207, 0.9474, 0.7996], ["N", 0.344, 0.2971, 0.8483], ["O", 0.1548, 0.8262, 0.5991], ["Zn", 0.1621, 0.0042, 0.6891], ["O", 0.4929, 0.5073, 0.9618], ["Zn", 0.4436, 0.1635, 0.6655], ["Hf", 0.6302, 0.9956, 0.6731], ["O", 0.7886, 0.9656, 0.6545], ["Hf", 0.5921, 0.7785, 0.8861], ["O", 0.7714, 0.3572, 0.7332], ["O", 0.829, 0.6613, 0.5996], ["Zn", 0.9624, 0.0389, 0.8872], ["O", 0.2869, 0.8367, 0.8054], ["Hf", 0.8297, 0.7517, 0.7763], ["N", 0.1047, 0.9978, 0.8824], ["Zn", 0.2712, 0.6391, 0.8862], ["O", 0.7963, 0.5557, 0.7639], ["Zn", 0.5427, 0.7544, 0.788], ["O", 0.4967, 0.8976, 0.8615], ["O", 0.6667, 0.6677, 0.654], ["N", 0.6641, 0.3477, 0.957], ["O", 0.1834, 0.3487, 0.5962], ["Hf", 0.9021, 0.4501, 0.7679], ["O", 0.192, 0.5226, 0.9178], ["Zn", 0.497, 0.6857, 0.6695], ["Zn", 0.7918, 0.6251, 0.8897], ["Zn", 0.0578, 0.7616, 0.7289], ["O", 0.3432, 0.6646, 0.9635], ["N", 0.2345, 0.2511, 0.7784], ["Zn", 0.5734, 0.6537, 0.7227], ["Zn", 0.06, 0.0882, 0.7923], ["O", 0.0916, 0.6016, 0.754], ["Zn", 0.4055, 0.4991, 0.7676], ["Zn", 0.2642, 0.1259, 0.9031], ["Zn", 0.3317, 0.5051, 0.6168], ["O", 0.8713, 0.418, 0.9072], ["Zn", 0.6575, 0.9871, 0.8372], ["Zn", 0.9726, 0.6626, 0.6695], ["O", 0.9909, 0.9935, 0.5991], ["Zn", 0.6659, 0.1759, 0.9436], ["O", 0.8066, 0.7266, 0.8156]]}, "definitions": "The barrier for holes is the channel's valence edge less the insulator's, and that for electrons is the insulator's conduction edge less the channel's. By our own rule, the glass's valence edge passes over one filled level for every 20 anions, which in oxides usually puts it 0.2 to 0.7 eV under the highest, and with nitrogen can put it further. Its conduction edge passes over up to as many empty levels that are spread over fewer than ten atoms.", "run_times": ["r²SCAN and HSE06 on the channel's crystal (4 atoms): 11 s on 16 vCPUs (Intel Xeon).", "melt, quench and vibrations of the glass with PET-MAD, 6 runs (137 atoms): 4,224 to 4,928 s each on 4 vCPUs (AMD EPYC).", "r²SCAN relaxation of the glass in the DFT code, 6 runs (137 atoms): 368 to 1,154 s each on 16 vCPUs (AMD EPYC, Intel Xeon).", "levels of the glass in the DFT code, once with HSE06 and twice with dielectric-dependent PBE0, 6 runs (137 atoms): 830 to 1,463 s each on 16 vCPUs (AMD EPYC, Intel Xeon).", "melt and quench of the insulator on the channel with PET-MAD, 10 runs (325 atoms): 1,208 to 3,700 s each on 16 vCPUs (AMD EPYC).", "r²SCAN relaxation of the stack in the DFT code, 10 runs (415 atoms): 531 to 834 s each on 16 vCPUs (AMD EPYC)."]}